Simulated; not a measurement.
{"formula": "Mn2PdTe4", "space_group": "C2/m", "property": "plasma frequency and Fermi velocity", "method": {"name": "r²SCAN", "program": "The DFT code and BoltzTraP2 26.3.1", "known_error": "In our tests on 28 metals, its plasma frequencies missed the measured ones by 13% in the median and were mostly too high, most of all in the magnets Fe and FeSn, at 1.7 and 2.6 times the measured."}, "notes": ["BoltzTraP2 interpolated the bands from 1411 irreducible k-points. The sums over the Fermi surface are at 300 K, without spin–orbit coupling. The plasma frequency is Drude's, unscreened. All electrons are taken to have one mean free path λ, which isn't calculated. Correlations that make electrons heavier are left out.", "These are the figures of the magnetic order that is given, and can change much with that order.", "The remaining notes are on the crystal's structure and ground state.", "r²SCAN can give a metal moments that are too large, or that the real one lacks, and can choose the wrong order."], "structure": {"cell": {"a": 13.887, "b": 4.09, "c": 6.923, "beta": 118.92}, "sites": [["Mn", "4i", 0.2563, 0, 0.2858], ["Pd", "2a", 0, 0, 0], ["Te", "4i", 0.1128, 0, 0.4495], ["Te", "4i", 0.3634, 0, 0.0231]], "relaxed_in": "r²SCAN", "starting_structure": "a calculated one from the Alexandria database"}, "values": {"plasma_frequency_eV": 2.72, "rms_fermi_velocity_1e5_m_per_s": 4.15, "resistivity_times_mean_free_path_1e-16_ohm_m2": 29.6, "lowest_plasma_frequency_eV": 2.08, "highest_plasma_frequency_eV": 3.2, "resistivity_times_mean_free_path_along_best_axis_1e-16_ohm_m2": 22.3, "resistivity_times_mean_free_path_along_worst_axis_1e-16_ohm_m2": 45.6}, "ground_state": {"method": "r²SCAN", "program": "dft", "energy_above_hull_meV_per_atom": 71, "magnetic_order": "antiferromagnetic"}, "notes_on_the_results": {"notes": ["The plasma frequency is 3.20 eV at 3° from a, 2.76 along b and 2.08 at 3° from the normal to the ab plane, with a root mean square of 2.72. On their own k-mesh, these sums have 0.40 states per eV and atom at the Fermi level.", "The resistivity times λ is 22.3 × 10⁻¹⁶ Ω m² at 2° from a, 29.1 along b and 45.6 at 2° from the normal to the ab plane, with a harmonic mean of 29.6."]}, "run_times": {"this_property": ["r²SCAN single point with band energies, 9 runs (14 atoms, 288 k-points, spin-polarised): from 46 s (bands at 64 k-points) to 1.8 min (bands at 470 k-points) on 16 vCPUs (AMD EPYC), summing to 12 min.", "BoltzTraP2, band interpolation and Boltzmann transport, 4 runs (14 atoms, 16 bands): from 4 s (64 irreducible k-points) to 14 s (1,411 irreducible k-points) on 4 vCPUs (AMD EPYC), summing to 30 s.", "Together these used 3.1 vCPU-hours."]}}